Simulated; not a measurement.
{"formula": "Fe3Pd8", "space_group": "C2/m", "property": "relaxed structure and formation energy", "method": {"name": "r²SCAN", "program": "dft", "known_error": "On magnetic metals in our tests, it missed measured formation enthalpies by 0.08 eV per atom and volumes by 2% on average. Its competing phases and elements may have used one too. Put on one zero, their energies agreed within 0.13 meV per atom in nine of ten, but about one magnetic run in fifty ended in another state."}, "notes": ["A learned potential took the relaxation's first steps, and DFT finished it. No distortion of lower symmetry was looked for, except any that an order of spins or orbitals brings, so the crystal may be unstable against one.", "The hull is built from a list of measured and predicted phases of these elements, in the same method. Most of those were relaxed by a learned potential and then loosely by DFT, which in a few left the potential's cell as it was.", "In our tests the cohesive energies of 22 transition metals missed by 0.4 eV per atom on average, and a compound carries its elements' errors in proportion.", "The states at the Fermi level are averaged over about 0.1 eV.", "A label such as Fe1 counts that element's sites, in the structure's order.", "The formation energy is relative to ferromagnetic bcc Fe and fcc Pd (ferromagnetic in r²SCAN, unlike the real metal; the moments lower that metal by about 10 meV per Pd atom).", "Our list of phases has no other structure of this formula, so none was compared.", "r²SCAN puts the magnetic metals Cr, Fe and Co too low in energy beside many of their compounds, so one that has been made can seem unstable, most of all where that element is among its competing phases. In our tests, the formation energies of CoSb, Co₂P, Zr₂Co, HfCo₂, FeGe, FeSi and Cr₃Si lay about 0.1 to 0.2 eV per atom above measured ones, but those of Pt's alloys with Cr or Fe (CrPt₃, FePt, FePt₃ and Fe₃Pt) lay about as far below.", "r²SCAN can give a metal moments that are too large, or that the real one lacks, and can choose the wrong order."], "structure": {"cell": {"a": 8.65, "b": 3.795, "c": 9.992, "beta": 105.92}, "sites": [["Fe", "2a", 0, 0, 0], ["Fe", "4i", 0.0946, 0, 0.6388], ["Pd", "4i", 0.1837, 0, 0.2747], ["Pd", "4i", 0.2769, 0, 0.9103], ["Pd", "4i", 0.3691, 0, 0.5455], ["Pd", "4i", 0.4538, 0, 0.1829]], "relaxed_in": "r²SCAN", "before_relaxation": {"source": "a calculated one from the Alexandria database", "space_group": "C2/m", "cell": {"a": 8.721, "b": 3.84, "c": 10.004, "beta": 105.56}, "sites": [["Fe", "2a", 0, 0, 0], ["Fe", "4i", 0.0933, 0, 0.6381], ["Pd", "4i", 0.1832, 0, 0.2743], ["Pd", "4i", 0.2749, 0, 0.9094], ["Pd", "4i", 0.3687, 0, 0.545], ["Pd", "4i", 0.4545, 0, 0.1821]]}}, "values": {"formation_energy_eV_per_atom": -0.152, "energy_above_hull_meV_per_atom": 7, "cohesive_energy_eV_per_atom": 4.41, "band_gap_eV": 0.0, "states_at_fermi_level_per_eV_per_atom": 0.49, "unenhanced_sommerfeld_coefficient_mJ_per_K2_per_mol_of_atoms": 1.14, "density_g_per_cm3": 10.73, "volume_Å3_per_atom": 14.34, "magnetic_order": "ferromagnetic", "kind_of_order_is_decided_in_this_method": true, "net_moment_μB_per_formula_unit": 12.23, "dimensions_of_bonding": 3, "is_polar": false, "nearest_neighbours_Å": {"Pd–Pd": 2.66, "Fe–Pd": 2.67}, "neighbours": {"Fe1": "12 Pd at 2.68 to 2.78 Å [cuboctahedron]", "Fe2": "11 Pd at 2.67 to 2.78 Å and 1 Fe at 2.81 Å [cuboctahedron]", "Pd1": "4 Fe (2 at 2.67 and 2 at 2.77 Å) and 8 Pd (2 at 2.72, 1 at 2.73 and 5 at 2.74 Å) [cuboctahedron]", "Pd2": "4 Fe (2 at 2.68, 1 at 2.74 and 1 at 2.78 Å) and 8 Pd (3 at 2.73 and 5 at 2.74 Å) [cuboctahedron]", "Pd3": "7 Pd at 2.66 to 2.76 Å and 5 Fe (2 at 2.70, 2 at 2.72 and 1 at 2.78 Å) [cuboctahedron]", "Pd4": "4 Fe (2 at 2.71 and 2 at 2.74 Å) and 8 Pd (2 at 2.72, 5 at 2.73 and 1 at 2.74 Å) [cuboctahedron]"}, "lowest_mixture_of_other_formulas": [{"formula": "Fe2Pd7", "space_group": "Fmmm", "share_of_atoms": 0.545, "formation_energy_eV_per_atom": -0.157, "structure_is_by_analogy": true}, {"formula": "FePd2", "space_group": "I4/mmm", "share_of_atoms": 0.455, "formation_energy_eV_per_atom": -0.161, "structure_is_from": "Alexandria"}], "energy_above_that_mixture_meV_per_atom": 7}, "notes_on_the_results": {"notes": ["The relaxed crystal is itself among the listed phases, one from Alexandria."]}, "run_times": {"relaxation_and_ground_state": ["The learned potential PET-OMat, first guess at the structure, which DFT may not use (11 atoms): 10 s on 4 vCPUs (AMD EPYC).", "r²SCAN single point, 2 runs (11 atoms): 18 s (60 k-points, spin-polarised) and 19 s (240 k-points, light settings) on 4 vCPUs (AMD EPYC).", "r²SCAN single point, 18 runs (spin-polarised): from 13 s (11 atoms, 240 k-points, light settings) to 78 s (22 atoms, 400 k-points) on 16 vCPUs, summing to 8.5 min.", "r²SCAN relaxation, 2 runs (spin-polarised, 5 steps): 32 s (11 atoms, 288 k-points) and 63 s (22 atoms, 144 k-points) on 16 vCPUs (AMD EPYC).", "r²SCAN single point (11 atoms, 240 k-points, spin-polarised, light settings): 25 s on 16 vCPUs (AMD EPYC).", "r²SCAN single point with band energies, 2 runs (11 atoms, 540 k-points, bands at 210 k-points, spin-polarised): 41 to 45 s each on 16 vCPUs (AMD EPYC).", "Together these used 3.2 vCPU-hours."]}}